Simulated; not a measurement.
{"formula": "Cr3Ru", "space_group": "P4/mmm", "property": "Mössbauer parameters", "of": {"nucleus": "99Ru"}, "method": {"name": "r²SCAN", "program": "dft", "known_error": "In our tests its isomer shifts missed 11 measured ones by 0.06 mm/s on average, of a range of 1.9."}, "notes": ["The parameters are for atoms at rest. Velocities are for the γ ray of 89.4 keV. The coupling is eQVzz, for the excited level's tabulated quadrupole moment Q of +231 mb (Stone, IAEA, INDC(NDS)-0833, 2021).", "The hyperfine field rests on the calculated magnetic order, leaves out its orbital and dipolar parts, which can be as large, and isn't given as a value. In our tests on two oxides, with parallel spins, it was 0.9 and 2.9 times the measured one.", "The isomer shift is against Ru metal, from the density at the nucleus by a straight line that is fitted to the measured shifts of 11 sites. Four of those are complex ions, which we calculated in salts of our own choice. We haven't compared this nucleus's calculated couplings with measured ones.", "The gradients are those of the magnetic state, whose order, uneven filling of the orbitals or slight distortion can give a site a gradient or an asymmetry that the structure's symmetry forbids.", "The remaining notes are on the crystal's structure and ground state.", "r²SCAN puts the magnetic metals Cr, Fe and Co too low in energy beside many of their compounds, so one that has been made can seem unstable, most of all where that element is among its competing phases.", "r²SCAN can give a metal moments that are too large, or that the real one lacks, and can choose the wrong order."], "structure": {"cell": {"a": 2.927, "c": 6.054}, "sites": [["Cr", "1a", 0, 0, 0], ["Cr", "2h", 0.5, 0.5, 0.2391], ["Ru", "1b", 0, 0, 0.5]], "relaxed_in": "r²SCAN", "starting_structure": "a calculated one from the Alexandria database"}, "values": {"sites": {"Ru": {"isomer_shift_mm_per_s": -0.02, "quadrupole_coupling_mm_per_s": -0.02, "Vzz_1e21_V_per_m2": -0.23, "asymmetry": 0, "Vzz_axis": "along c", "contact_hyperfine_field_T": null}}}, "ground_state": {"method": "r²SCAN", "program": "dft", "energy_above_hull_meV_per_atom": 122, "magnetic_order": "ferrimagnetic"}, "notes_on_the_results": {"notes": ["At Ru the calculation gives a contact hyperfine field of −29.9 T, counted as positive along the crystal's net spin moment.", "By Löwdin's projections, Ru's d orbitals hold 7.33 electrons, and dxy + dx²−y² − (dxz + dyz)/2 − dz² is −0.09, with z along the axis of Vzz. These counts move charge from anions to cations, so they compare only between sites with like neighbours, and to about 0.03 electron. A positive imbalance makes Vzz more positive, but uneven p orbitals, which aren't counted, often outweigh it."]}, "run_times": {"this_property": ["r²SCAN single point with electric field gradients, 2 runs (4 atoms, spin-polarised): 50 s (7,744 k-points) and 71 s (18,772 k-points) on 16 vCPUs.", "r²SCAN single point (4 atoms, 4,046 k-points, spin-polarised): 47 s on 4 vCPUs (AMD EPYC).", "Together these used 35 vCPU-minutes."]}}